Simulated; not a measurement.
{"formula": "Sr2ZnSbP", "space_group": "P2_1/m", "property": "point defect", "of": {"defect": "La on Sr's site", "site": ["Sr", "2e", 0.2263, 0.25, 0.9698]}, "method": {"name": "DD-RSH-CAM supercell at one k-point, with the atoms held where r²SCAN+rVV10 left them after a search in PBEsol, and corrected for its size", "program": "VASP 6.6.1, with our DFT code for the band gap and the permittivities, and pydefect 0.10.1 for the correction", "known_error": "Seventeen donors' levels were 0.19 eV from measured ones on average, but the six deeper than 0.1 eV were 0.4 off and the worst 1.7."}, "notes": ["Charges from +1 to −1 were calculated, in a supercell of 50 atoms whose images lie 11.1 Å apart. There, at one mean-value k-point, away from Γ, VASP relaxed eleven defect structures with PBEsol, and then, with r²SCAN+rVV10, the best at each charge that the defect held. A relaxation stops, often at its first step in the second functional, once it is predicted to gain under 4 meV more in the first or 8 meV in the second, and that gain is counted. One that runs out of steps may have up to 50 meV left. The size correction (after Kumagai and Oba) uses a static permittivity of 12.8 to 18.1 by axis. Of two sites it is on the one that is lowest at a charge of +1, by 0.24 eV in PBEsol. Its other charges were started only there, and on another site its levels may differ.", "Only the nearest neighbours are listed, so longer bonds may be left out.", "The remaining notes are on the crystal's structure and ground state.", "Without spin–orbit coupling, a narrow gap in r²SCAN+rVV10 of a compound of Sb, Te, Hg or Tl can be too wide as well as too narrow."], "caution": "Some of these results are doubtful; see the notes after them.", "values": {"host_band_gap_eV": 1.13, "stable_charges": [1, 0], "transition_levels": [{"charges": "+1/0", "above_valence_band_eV": null, "below_conduction_band_eV": null}]}, "structure": {"cell": {"a": 7.528, "b": 4.423, "c": 9.309, "beta": 106.76}, "sites": [["Sr", "2e", 0.1894, 0.25, 0.3951], ["Sr", "2e", 0.2263, 0.25, 0.9698], ["Zn", "2e", 0.5143, 0.25, 0.7379], ["Sb", "2e", 0.6901, 0.25, 0.3018], ["P", "2e", 0.8259, 0.25, 0.8234]], "relaxed_in": "r²SCAN+rVV10", "starting_structure": "a calculated one from the Alexandria database"}, "ground_state": {"method": "r²SCAN+rVV10", "program": "our DFT code", "energy_above_hull_meV_per_atom": 9, "magnetic_order": "none"}, "notes_on_the_results": {"notes": ["VASP then ran DD-RSH-CAM on three of the defect's structures and on the perfect cell, with the atoms held. Those are the states that were stable in r²SCAN or might become so, with any other spin that lay lowest in PBEsol but that neither of the two could hold, and the hybrid hasn't tested any other charge. The valence-band top is the perfect cell's highest level, moved by r²SCAN's step from its k-point to the true top, and the gap of 1.1 eV is DD-RSH-CAM's by our DFT code. These values leave out spin–orbit coupling, which narrows the ground state's gap by 0.03 eV. DD-RSH-CAM's share of exact exchange falls from 100% at short range to 11% at long range, which is the inverse of the crystal's electronic permittivity, and is half way between at 0.4 Å.", "A carrier is widely spread in the hybrid. In so small a cell its exchange with itself and the size correction then make its level too deep, so that isn't settled.", "A charge of −1 isn't counted, since its last carriers are probably the band's own, which only so small a cell holds near the defect.", "As the Fermi level rises through the gap, the defect's charge seems to go from +1 to 0, then −1. (+1/0) isn't settled, and came out 0.90 eV above the valence-band top and 0.24 eV below the conduction-band bottom. (0/−1) isn't settled, and came out 1.13 eV above the valence-band top and 0.01 eV below the conduction-band bottom.", "Counting from the valence-band top, the study from r²SCAN+rVV10's energies, in HSE06's gap of 1.0 eV, has (+1/0) at 0.80 eV. That puts (+1/0) 0.19 eV below HSE06's conduction-band bottom.", "At a charge of +1, it has 3 P at 2.79 to 2.92 Å, 1 Zn at 3.53 Å and 2 Sb at 3.55 Å, where Sr had 3 P at 2.93 to 3.03 Å, 1 Zn at 3.47 Å and 2 Sb at 3.55 Å. At a charge of 0, with one unpaired electron, it has 3 P at 2.80 to 2.93 Å, 1 Zn at 3.47 Å and 2 Sb at 3.54 to 3.56 Å, where Sr had 3 P at 2.93 to 3.03 Å, 1 Zn at 3.47 Å and 2 Sb at 3.55 Å. At a charge of −1, it has 3 P at 2.82 to 2.93 Å, 1 Zn at 3.43 Å and 2 Sb at 3.53 to 3.57 Å, where Sr had 3 P at 2.93 to 3.03 Å, 1 Zn at 3.47 Å and 2 Sb at 3.55 Å.", "At a charge of 0 and −1 a carrier has a wide orbital, which in so small a cell gains up to 0.18 eV too much by exchange with itself, so it may be bound that much less.", "Where La has a partly filled d or f shell, its levels are less sure, since its structures and spins come from semilocal functionals, and a hybrid too can misplace such a shell. At a charge of −1 the extra electrons spread widely from each of the search's usual starting structures that settled in PBEsol, whose conduction band lies too low. So four distorted starting structures were relaxed again at a k-point where that band lies 0.32 eV higher. None gave a settled structure with those electrons localised in the gap. A DX centre isn't ruled out."]}, "run_times": {"this_property": ["Our DFT code, r²SCAN DFPT permittivity and Born charges with their ground state (10 atoms, 72 k-points, 216-point k-mesh for the density and further k-points of its own for the field's response): 2.0 min on 16 vCPUs (AMD EPYC).", "Our DFT code, RPA@r²SCAN dielectric matrix at one q-point with its ground state (10 atoms, 2 k-points, 1,238 empty bands, 150 eV screening cutoff): 34 s on 16 vCPUs (Intel Xeon).", "Our DFT code, DD-RSH-CAM single point (10 atoms, 48 k-points): 72 s on 16 vCPUs (Intel Xeon).", "Our DFT code, DD-RSH-CAM's screened stand-in single point with band energies (10 atoms, 48 k-points, bands at 1 k-point): 85 s on 16 vCPUs (Intel Xeon).", "Our DFT code, r²SCAN single point, 2 runs (10 atoms): 16 s (36 k-points) and 20 s (140 k-points) on 4 vCPUs (AMD EPYC).", "Our DFT code, r²SCAN single point with band energies (10 atoms, 72 k-points, bands at 134 k-points): 14 s on 16 vCPUs (AMD EPYC).", "Our DFT code, r²SCAN single point with band energies, 2 runs (10 atoms, 72 k-points): 12 s (bands at 16 k-points) and 14 s (bands at 15 k-points) on 4 vCPUs (AMD EPYC).", "Our DFT code, HSE06 single point with band energies (10 atoms, 48 k-points, bands at 1 k-point): 1.7 min on 16 vCPUs (Intel Xeon).", "Our DFT code, r²SCAN single point with band energies (10 atoms, 72 k-points, bands at 4 k-points): 16 s on 4 vCPUs (Intel Xeon).", "Our DFT code, r²SCAN DFPT Γ-point phonons, permittivity and Born charges with their ground state (10 atoms, 72 k-points, 216-point k-mesh for the density and further k-points of its own for the field's response): 2.6 min on 16 vCPUs (Intel Xeon).", "pydefect, finite-size charge corrections, 13 runs: 1 to 2 s each on 4 vCPUs, summing to 24 s.", "Its runs, timed or not, include those on the perfect crystal, and the semilocal search for the defect's structures."]}}